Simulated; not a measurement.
{"film": "Cu", "face": "Cu(111)", "precursor": "[Cu(iPr-amd)]2", "co_reactants": ["SiH(CH3)3"], "abbreviations": {"HiPr-amd": "N,N'-diisopropylacetamidine, C8H18N2", "iPr-amd": "N,N'-diisopropylacetamidinate, C8H17N2"}, "about": "A calculated cycle of thermal atomic layer deposition (ALD), in growth on one face of the film itself, so it says nothing of nucleation on another material. Its values are calculated, and use a measurement only where they say so. The precursor and the process may never have been tried, and volatility wasn't calculated. * marks an adsorbed species, (g) a gas and (s) a solid. Formulas show which atoms are joined, and no multiple bonds.", "caveat": "In rev-vdW-DF2's tests of this slab with Cl, CO and an adatom, a finer k-mesh than the energies' moved an energy of adsorption by up to 0.02 eV (1.4%), a wider cell (where the site was the same) by 0.03 eV (2.2%), and more held layers by 0.04 eV (3.0%), where the percentages are of those energies' mean size.", "series": ["Thermal ALD on Cu(111) with SiH(CH3)3, in which the metal's precursor changes", "Thermal ALD on Cu(111) from [Cu(iPr-amd)]2, in which the co-reactant changes", "Thermal ALD from [Cu(iPr-amd)]2 and SiH(CH3)3, in which the film or its face changes"], "conditions": "[Cu(iPr-amd)]2 at 10 Pa for 2 s, then SiH(CH3)3 at 100 Pa for 10 s, each followed by 5 s in vacuum. Single Cu(iPr-amd) units are in equilibrium with larger molecules, which are taken to land as such units with no barrier.", "method": {"slab": "The slab was cut from the crystal at rev-vdW-DF2's lattice (a = 3.608 Å), and is 6.2 Å thick, with its lowest 50% of atoms held.", "dft": "Plane-wave PAW DFT in our DFT code. Each adsorbed fragment and each step was calculated alone on a slab about 11 to 14 Å wide. Learned potentials proposed poses and paths, and rev-vdW-DF2 gave the structures and the adsorbates' harmonic vibrations. r²SCAN+rVV10, optB88-vdW and RPBE are single points on those. optB88-vdW is close kin to rev-vdW-DF2, so their agreement shows little. RPBE has no dispersion, and can leave a molecule unbound on those structures, which acts as a false barrier to its landing, so its kinetics means little for bulky precursors.", "network": "The steps were listed by rule: the loss of each ligand, the scissions of small fragments, chosen transfers of H and of ligands, and the ways to volatile products. A step outside that list may be faster. A metal complex or silane that any of our cycles doses is taken only in the pose in which it lands, even where a step makes it on the face. Some have a form that is lower by 0.2 to about 2 eV, so such a step can be far too slow. A larger ligand breaks down only by the one or two routes that a rough search with the learned potential PET-MAD found easiest, and takes H in one order. That choice matters: for one Ru precursor, adding other cycles' carbon fragments cut the growth 7 to 600 times, and the precursor's own deposition thousands of times.", "rates": "Harmonic transition-state theory, on the adsorbates' own modes less a saddle's lowest, with those under 50 cm⁻¹ raised to that, and ideal gases with their full entropy. There's no tunnelling, and equivalent paths count once. Diffusion and a molecule's landing in its adsorbed state are assumed to have no barrier. An atom joins or leaves a solid, with no barrier, as a bare adatom. On a flat face a lone one usually lies well above the solid, so the last ligand may leave more easily at a real step or island. A metal atom can also do so with one of the face's O, as at a kink, and in a further run with one halogen. Either can give etching, which may or may not be real. Where DFT's layers of a compound film's own elements, or of Al or Zn, gather into islands, atoms also pass straight between those and the solids, which can speed etching as well as growth, though a step's values are a lone adatom's. Other atoms first have to leave theirs.", "simulation": "Our own mean-field rate equations, with 15 sites a nm² and nothing fitted to measurements, ran from the clean face for up to 100 cycles. Residues can go on building up for thousands, so even a growth that isn't marked as still changing may later fall, or stop. By-products never return, one with a metal, Si or B but no C or H leaves no faster than its vapour pressure in that functional allows (where it isn't also a reactant, and the calculated solids and 100 Pa of O2 can make it up; RPBE's is often many powers of ten above the others', and can give false etching), and the face keeps its structure. In a cycle, residues stay on top and block the face, and a solid that their chemical potentials favour is only noted. The precursor was also run by itself, on the steps that all its cycles on this face share, and once more with its metal's carbides, nitrides, oxides and phosphides free to grow and one atomic layer of the film within reach. Any carbon of its own can also become graphite, with no barrier, in a third such run, and in no other. In those three its own O, and its N except on a nitride, are crowded as its other fragments are. No other solid has a surface of its own, so the model can miss the growth of an oxide that ends a real window. The cycles ended sooner only where they repeated exactly, or were very slow to integrate. Any others are marked as still changing if their deposit varied by over 5% plus 0.005 atoms a nm² in the last 30, unless they swing. A swing's mean can depend on the time steps. Si or B that nothing takes up stays adsorbed, so its dose limits itself by assumption. Bare foreign adatoms that are under 1e-20 a site name no solid, unless the face also holds islands of them, or bare carbon chains.", "crowding": "A fragment's binding weakens as in DFT's layers of it, or of one with the same two or more atoms other than H, and steeply beyond the densest, which a small cell can make too sharp for a large ligand. Any other, and NH3, is raised by the layer's spreading pressure times its van der Waals footprint, and if it's volatile by at most its binding. Any attraction in DFT's layers is left out, unless single atoms gather into islands. A gas with a calculated vapour pressure counts as volatile above 1e-4 Pa, a sharp switch that can itself start or stop the growth. Only this cycle's own layers lend their curves, so another cycle on this face may crowd the same fragment differently. A molecule that may lie on top of the layer takes almost no room, so one that evaporates slowly can pile up past a layer. A metal complex's saddle is raised as its reactants are, and any other by the mean of its two sides. There are no hydrogen bonds between unlike species, so NH3 and H2O are hindered too much. In 5678 of our rev-vdW-DF2 calculations of a fragment or a saddle in a layer of another, made after this rule was chosen, the mean rise was 0.52 eV, and 0.80 eV by this rule, whose mean error was 0.50 eV (77% of the rises' mean size). 40% of those layers were of O, CO, Cl or F, and 75% on pure metals. A full layer can jam, since a step's products need their whole size in it, which can give a false lack of growth. Growth can be very sensitive to those sizes: making one residue 7% smaller cut one cycle's a hundredfold, and giving fragments that differ only in H their own sizes, in place of one, moved some onsets by over 200 K, in several functionals alike. The model also assumes that H crowds only H, that bare metal atoms crowd only each other, that a co-reactant's own O, N, halogen, Si, B, Al or Zn species crowd only each other (but for O beside a halide or oxide precursor), and that all the rest crowd each other. In DFT's layers those groups do crowd each other. The assumption stands in for a real layer's defects and for reactions on top of it, so the groups' amounts can add up to more than a real face holds. One further run has a single group. Where a layer was calculated in two cells, and its lone fragment binds more strongly in the wider one than in the narrower, that gain is left out, as is any smaller repulsion."}, "checks_against_measurements": ["This model missed our pass mark against published processes (70% of each outcome right, and temperatures within 50 K, better than guessing their median and 75% in order). So did an earlier version, whose cases guided its changes. It ran at its own doses, on flat faces, and is fitted to no case, but wasn't built blind to any. Growth counted, self-limited or not, at any temperature that the paper tried, unless one foreign solid stayed favoured. The figures are rev-vdW-DF2's. Its new cases are too few for a pass. Of 6 processes that grew the metal, it grew it in 3, but all of those are just old cases with one more dose. In 6 that grew an oxide or a nitride, it grew no metal, but nothing else either. For 7 precursors, its temperatures of decomposition were a mean 219 K from the published ones (42% of the absolute temperature; +162 K with its sign), or 120 K (23%; +40 K) if their carbon can become graphite, against 85 K for guessing their median. Many of the published ones are only upper bounds, and one is disputed. On the old cases, which are no test of the changes, it grew the metal in 19 of the 24 that did (RPBE in 4, and rev-vdW-DF2 in 2 if every adsorbate crowds every other), and wrongly in 3 of the 11 that didn't. It was off by 78 K (16%; +58 K) in 18 lowest reported temperatures of growth, against 47 K for guessing, and by 267 K (50%; +255 K) in 8 of decomposition, or 126 K (24%; +37 K) with graphite, against 86 K. Temperatures outside 50 to 650 °C count as those ends, and without graphite 9 of the 15 precursors didn't decompose below 650 °C. Most of the processes that grew the metal burn the ligands of Ru, Rh or Ir, and none confirms the model's growth from a chloride, or of a silicide or an aluminide.", "The model also missed our pass mark on published processes for Co, Cu, Ni, Pt, W and four nitrides, with no silicide or aluminide among them. They were listed beforehand, but the model was then changed after runs on closely related cycles, and a few weren't calculated. In rev-vdW-DF2 it grew the metal in 13 of 15 that did (7 if every adsorbate crowds every other, and 4 in RPBE), though two of those were only a Cu precursor's own decomposition. The count stayed at 13 until more of nitrogen's steps were added, which made it 14, but that came after these results had been seen, so the gain is no test. It grew the metal in just 2 of 12 more that had been set aside as poorer tests. It grew a conducting nitride in 2 of 10 that did, and only from 450 °C. Of 28 that gave an oxide, another nitride or nothing, it wrongly grew the conductor in 11 (4 with that crowding), and nothing in 14. With O₂ or O₃ as the only co-reactant, all 12 processes of Co, Cu, Ni and W really gave oxides, but it gave the metal in 7. It was off by a mean 122 K (23% of the absolute temperature; +89 K with its sign) in 11 lowest reported temperatures of growth, most of all on the nitrides, against 79 K for guessing their median. In 11 temperatures of decomposition, many only bounds and none on Cu or Ni, it was off by 264 K (51%; +264 K), or 135 K (26%; +84 K) with graphite, against 66 K. Those figures count as 650 °C the 2 that didn't grow below that, and the 7 that didn't decompose (1 with graphite).", "Against the tabulated enthalpies of 26 whole reactions of 12 precursors (halides, carbonyls and RuO₄), for each molecule of precursor, the mean absolute error was 1.57 eV (47% of the mean size) in rev-vdW-DF2, 1.59 (47%) in r²SCAN+rVV10, 1.94 (57%) in optB88-vdW and 1.76 (52%) in RPBE. Every one was too far uphill in every method, so the methods' spread doesn't show this error. VASP repeated three of them in all but RPBE, and was a further 0.05 to 0.36 eV uphill (2% to 13% of the error). In rev-vdW-DF2, 93 differences between them of over 0.3 eV (5.1 on average) were 15% off, and 95% had the right sign. So rev-vdW-DF2 missed our pass mark (0.5 eV and 15%). For 3 that burn two precursors' ligands, the mean absolute error was 5.53 eV (8.9% of the mean size) in rev-vdW-DF2, 4.46 (7.1%) in r²SCAN+rVV10, 5.67 (9.1%) in optB88-vdW and 4.88 (7.8%) in RPBE. So rev-vdW-DF2 missed our pass mark (the same).", "Against 15 barriers of small molecules on Ru, Rh, Ir and NiAl, derived from measurements (three are those of functionals that match molecular beams, one of them RPBE), the mean absolute error was 0.41 eV (46% of the mean size) in rev-vdW-DF2, 0.50 (55%) in r²SCAN+rVV10, 0.35 (39%) in optB88-vdW and 0.16 (18%) in RPBE. On average rev-vdW-DF2 put the 7 from the gas 0.56 eV (77%) too low, the 5 splittings on the surface 0.29 eV (31%) too low and the 3 recombinations 0.28 eV (22%) too high. In rev-vdW-DF2, 29 differences between them of over 0.2 eV (0.87 on average) were 58% off, and 86% had the right sign. So rev-vdW-DF2 missed our pass mark (0.2 eV and 25%, with differences under 50% off and 85% right in sign). RPBE met it. Trends between faces are barely tested. No measured case had a halogen, a precursor or a large ligand, or was on Mo or a silicide.", "Against 9 binding energies of H, O and small molecules on Ru, Rh and Ir, derived from measurements, the mean absolute error was 0.33 eV (29% of the mean size) in rev-vdW-DF2, 0.49 (43%) in r²SCAN+rVV10, 0.33 (29%) in optB88-vdW and 0.29 (25%) in RPBE. In rev-vdW-DF2, all of them were too strong. RPBE's error is mostly that of NH₃ and two alkanes, which it binds too weakly or not at all. In rev-vdW-DF2, 7 differences between them of over 0.2 eV (0.61 on average) were 25% off, and 100% had the right sign. So rev-vdW-DF2 missed our pass mark (0.2 eV and 25%, with differences under 50% off and 85% right in sign). Trends between faces are barely tested. No measured case had a halogen, a precursor or a large ligand, or was on Mo or a compound."], "this_network": {"fragments": 90, "steps": {"with a saddle": 128, "with an estimated top": 5}, "layers": 15}, "how_steps_are_given": "Each functional's list is the reaction energy and the barrier (electronic, in eV), and log10 of the rate constant per second at 200, 300 and 400 °C. All are for the bare face, and count from reactants that lie apart, so crowding changes them. A rate is the constant times each reactant's coverage, and a landing's is for one site at its dose's pressure. The bonds and the prefactor are rev-vdW-DF2's, and the prefactor goes with the electronic barrier at 300 °C. The lists of fastest steps rank only scissions, chosen transfers and desorption, and not additions or most other reverse steps, which may be faster.", "cycle": {"simulation": "rev-vdW-DF2's at 50 °C", "outcome": "unlimited growth", "its last cycle's balance for each Cu atom, to two figures, without traces but with side reactions, which an endless supply of gas can make huge": "0.5 [Cu(iPr-amd)]2(g) → Cu(s) + 0.49 HiPr-amd(g) + 0.51 CH3CH(CH3)NC(CH3)NC(CH3)CH3(g)", "route": "One closed route along that cycle's net flows, for one unit of Cu. Others run beside it, so its net reaction needn't be the balance. On balance this route takes up no SiH(CH3)3.", "net": {"reaction": "1/2 [Cu(iPr-amd)]2(g) → Cu(s) + 1/2 HiPr-amd(g) + 1/2 CH3CH(CH3)NC(CH3)NC(CH3)CH3(g)", "electronic energy, and free energy at 200, 300 and 400 °C with each gas at 1 bar, in eV": {"rev-vdW-DF2": [-0.09, -0.66, -0.77, -0.88], "r²SCAN+rVV10": [-0.15, -0.72, -0.83, -0.95], "optB88-vdW": [-0.02, -0.59, -0.7, -0.81], "RPBE": [-0.32, -0.89, -1.0, -1.11]}, "agreement": "The functionals agree on the sign at 300 °C, where they differ by up to 0.30 eV, or 36% of its mean size.", "by_other_methods": {"about": "Enthalpy at 298 K, partly from measurement. The gases and the solid's free atoms are in each method, in Gaussians, with rev-vdW-DF2's vibrations. The atoms condense by their elements' measured enthalpies of sublimation (CRC Handbook, 2000), and a compound forms from its elements in rev-vdW-DF2. It has no spin–orbit coupling, whose lowering of a heavy atom would put deposition further downhill. No rate or simulation uses it. Against the tabulated enthalpies of 12 reductions of gaseous halides and oxides by H₂, the mean absolute error was 0.46 eV (20% of the mean size) in ωB97M-V, 0.55 (23%) in ωB97M(2) and 0.35 (15%) in CCSD(T). So ωB97M-V missed our pass mark (0.5 eV and 15%). On the 26 reactions by which the slabs' methods were checked, the mean absolute error was 0.72 eV (21% of the mean size) in ωB97M-V, 0.85 (25%) in ωB97M(2) and 0.32 (9.4%) in CCSD(T). On the 3 that burn ligands, the mean absolute error was 1.68 eV (2.7% of the mean size) in ωB97M-V, 1.68 (2.7%) in ωB97M(2) and 0.32 (2.1%) in CCSD(T) (on the 1 that gave a value). No scored case had Rh or Ir.", "enthalpy_at_25_°C_eV": {"ωB97M-V": -0.06, "ωB97M(2)": 0.32}}}, "doses": [{"dose": "[Cu(iPr-amd)]2", "sum": "1/2 [Cu(iPr-amd)]2(g) + 1/2 Si(CH3)3* → Cu(s) + 1/2 CH3CH(CH3)NC(CH3)NC(CH3)CH3(g) + 1/2 iPr-amd* + 1/2 SiH(CH3)3(g)", "steps": [{"step": "[Cu(iPr-amd)]2(g) → 2 Cu(iPr-amd)*", "times": "1/2", "rev-vdW-DF2": [-1.48, 0.0, 3.6, 3.6, 3.5], "r²SCAN+rVV10": [-2.2, 0.0, 3.6, 3.6, 3.5], "optB88-vdW": [-1.76, 0.0, 3.6, 3.6, 3.5], "RPBE": [1.19, 1.19, -14.8, -12.5, -10.8]}, {"step": "Cu(iPr-amd)* → Cu* + iPr-amd*", "rev-vdW-DF2": [0.18, 0.39, 8.2, 8.9, 9.4], "r²SCAN+rVV10": [0.2, 0.37, 8.4, 9.0, 9.5], "optB88-vdW": [0.2, 0.4, 8.0, 8.8, 9.3], "RPBE": [0.36, 0.73, 4.5, 5.8, 6.8], "bonds_at_the_saddle": "Cu–N 3.59 Å", "log10_prefactor": 12.3}, {"step": "iPr-amd* → CH3CH(CH3)NC(CH3)NC(CH3)CH3* + H*", "times": "1/2", "rev-vdW-DF2": [0.65, 1.07, 3.3, 5.0, 6.3], "r²SCAN+rVV10": [0.49, 1.08, 3.2, 5.0, 6.2], "optB88-vdW": [0.74, 1.12, 2.8, 4.6, 5.9], "RPBE": [0.98, 1.2, 2.0, 3.9, 5.3], "bonds_at_the_saddle": "C–H 1.86 Å", "log10_prefactor": 14.5}, {"step": "CH3CH(CH3)NC(CH3)NC(CH3)CH3* → CH3CH(CH3)NC(CH3)NC(CH3)CH3(g)", "times": "1/2", "rev-vdW-DF2": [1.03, 1.03, 9.4, 11.2, 12.4], "r²SCAN+rVV10": [1.54, 1.54, 3.9, 6.7, 8.6], "optB88-vdW": [1.11, 1.11, 8.5, 10.5, 11.8], "RPBE": [-1.11, 0.0, 13.0, 13.1, 13.1], "log10_prefactor": 20.2}, {"step": "Si(CH3)3* + H* → SiH(CH3)3*", "times": "1/2", "rev-vdW-DF2": [0.15, 0.43, 8.5, 9.3, 9.9], "r²SCAN+rVV10": [0.37, 0.55, 7.2, 8.2, 9.0], "optB88-vdW": [0.05, 0.4, 8.8, 9.6, 10.1], "RPBE": [-0.16, 0.36, 9.3, 9.9, 10.4], "bonds_at_the_saddle": "Si–H 1.89 Å", "log10_prefactor": 13.1}, {"step": "SiH(CH3)3* → SiH(CH3)3(g)", "times": "1/2", "rev-vdW-DF2": [0.54, 0.54, 10.0, 10.9, 11.4], "r²SCAN+rVV10": [0.7, 0.7, 8.4, 9.5, 10.3], "optB88-vdW": [0.63, 0.63, 9.1, 10.1, 10.8], "RPBE": [-0.19, 0.0, 13.0, 13.1, 13.1], "log10_prefactor": 15.6}, {"step": "Cu* → Cu(s)", "reaction_energy_eV": {"rev-vdW-DF2": -0.81, "r²SCAN+rVV10": -0.97, "optB88-vdW": -0.76, "RPBE": -0.7}}]}, {"dose": "SiH(CH3)3", "sum": "1/2 iPr-amd* + 1/2 SiH(CH3)3(g) → 1/2 HiPr-amd(g) + 1/2 Si(CH3)3*", "steps": [{"step": "SiH(CH3)3(g) → SiH(CH3)3*", "times": "1/2", "rev-vdW-DF2": [-0.54, 0.0, 5.0, 4.9, 4.9], "r²SCAN+rVV10": [-0.7, 0.0, 5.0, 4.9, 4.9], "optB88-vdW": [-0.63, 0.0, 5.0, 4.9, 4.9], "RPBE": [0.19, 0.19, 0.1, 0.7, 1.1]}, {"step": "SiH(CH3)3* → Si(CH3)3* + H*", "times": "1/2", "rev-vdW-DF2": [-0.15, 0.28, 9.6, 10.0, 10.2], "r²SCAN+rVV10": [-0.37, 0.18, 10.6, 10.8, 11.0], "optB88-vdW": [-0.05, 0.35, 8.7, 9.3, 9.7], "RPBE": [0.16, 0.52, 6.9, 7.8, 8.4], "bonds_at_the_saddle": "Si–H 1.89 Å", "log10_prefactor": 12.4}, {"step": "iPr-amd* + H* → HiPr-amd*", "times": "1/2", "rev-vdW-DF2": [-0.19, 0.75, 5.6, 7.0, 8.0], "r²SCAN+rVV10": [0.04, 0.89, 4.2, 5.8, 7.0], "optB88-vdW": [-0.23, 0.8, 5.2, 6.6, 7.7], "RPBE": [-0.55, 0.78, 5.4, 6.8, 7.8], "bonds_at_the_saddle": "N–H 1.54 Å", "log10_prefactor": 13.6}, {"step": "HiPr-amd* → HiPr-amd(g)", "times": "1/2", "rev-vdW-DF2": [1.07, 1.07, 7.7, 9.5, 10.8], "r²SCAN+rVV10": [1.36, 1.36, 4.6, 6.9, 8.6], "optB88-vdW": [1.24, 1.24, 5.8, 8.0, 9.5], "RPBE": [-0.47, 0.0, 13.0, 13.1, 13.1], "log10_prefactor": 18.9}]}]}, "competing_reactions": {"fastest_steps_of_each_reactant_and_ligand": {"Cu(iPr-amd)*": [{"step": "Cu(iPr-amd)* → Cu* + iPr-amd*", "values": "as above"}, {"step": "Cu(iPr-amd)* → Cu(CH3CH(CH3)NC(CH3)NC(CH3)CH3)* + H*", "rev-vdW-DF2": [-0.06, 0.79, 6.9, 8.1, 8.9], "r²SCAN+rVV10": [-0.04, 0.82, 6.5, 7.8, 8.6], "optB88-vdW": [-0.01, 0.83, 6.4, 7.6, 8.5], "RPBE": [-0.53, 0.73, 7.5, 8.6, 9.3], "bonds_at_the_saddle": "C–H 1.62 Å", "log10_prefactor": 15.0}, {"step": "Cu(iPr-amd)* + H* → Cu* + HiPr-amd*", "note": "Its top is the highest of several saddles.", "rev-vdW-DF2": [-0.01, 0.77, 5.3, 6.7, 7.6], "r²SCAN+rVV10": [0.24, 0.88, 4.1, 5.6, 6.8], "optB88-vdW": [-0.03, 0.81, 4.8, 6.3, 7.3], "RPBE": [-0.19, 0.99, 2.9, 4.7, 6.0], "bonds_at_the_saddle": "Cu–N 1.99 Å, N–H 1.62 Å", "log10_prefactor": 13.4}, {"step": "Cu(iPr-amd)* → Cu(iPr-amd)(g)", "rev-vdW-DF2": [2.94, 2.94, -11.4, -6.1, -2.4], "r²SCAN+rVV10": [3.56, 3.56, -18.1, -11.6, -7.1], "optB88-vdW": [3.12, 3.12, -13.3, -7.7, -3.8], "RPBE": [1.17, 1.17, 7.4, 9.4, 10.8], "log10_prefactor": 19.7}], "SiH(CH3)3*": [{"step": "SiH(CH3)3* → SiH(CH3)3(g)", "values": "as above"}, {"step": "SiH(CH3)3* → Si(CH3)3* + H*", "values": "as above"}, {"step": "SiH(CH3)3* → SiH(CH3)2* + CH3*", "note": "Its top isn't a converged saddle, but is held where a learned potential's was.", "rev-vdW-DF2": [0.53, 1.16, -0.5, 1.5, 3.0], "r²SCAN+rVV10": [0.23, 0.94, 1.7, 3.4, 4.6], "optB88-vdW": [0.69, 1.3, -2.0, 0.3, 1.9], "RPBE": [0.96, 1.68, -6.1, -3.1, -0.9], "log10_prefactor": 11.7}], "iPr-amd*": [{"step": "iPr-amd* → CH3CH(CH3)NC(CH3)NC(CH3)CH3* + H*", "values": "as above"}]}, "the_precursor_alone": {"about": "One dose and purge of the precursor on the clean face at 400 °C, in rev-vdW-DF2's simulation.", "gases_given_off_less_taken_up_per_nm2": {"CH3CH(CH3)NC(CH3)NC(CH3)CH3(g)": 18000, "[Cu(iPr-amd)]2(g)": -10000, "H2(g)": 7600, "HiPr-amd(g)": 2800, "CH3CN(g)": 0.072, "CH3CCH(g)": 0.026, "CH4(g)": 0.018}, "left_on_each_nm2": {}, "one_of_its_routes": "[Cu(iPr-amd)]2(g) → 2 Cu(s) + 2 CH3CH(CH3)NC(CH3)NC(CH3)CH3(g) + H2(g)", "steps": [{"step": "[Cu(iPr-amd)]2(g) → 2 Cu(iPr-amd)*", "values": "as above"}, {"step": "Cu(iPr-amd)* → Cu* + iPr-amd*", "times": "2", "values": "as above"}, {"step": "iPr-amd* → CH3CH(CH3)NC(CH3)NC(CH3)CH3* + H*", "times": "2", "values": "as above"}, {"step": "CH3CH(CH3)NC(CH3)NC(CH3)CH3* → CH3CH(CH3)NC(CH3)NC(CH3)CH3(g)", "times": "2", "values": "as above"}, {"step": "2 H* → H2*", "rev-vdW-DF2": [0.37, 0.91, 4.5, 6.2, 7.4], "r²SCAN+rVV10": [0.67, 1.01, 3.6, 5.4, 6.7], "optB88-vdW": [0.27, 0.94, 4.3, 6.0, 7.2], "RPBE": [0.19, 0.94, 4.3, 6.0, 7.2], "bonds_at_the_saddle": "H–H 1.00 Å", "log10_prefactor": 14.2}, {"step": "H2* → H2(g)", "rev-vdW-DF2": [0.04, 0.04, 11.2, 11.1, 11.0], "r²SCAN+rVV10": [0.05, 0.05, 11.1, 11.1, 11.0], "optB88-vdW": [0.05, 0.05, 11.1, 11.0, 11.0], "RPBE": [-0.02, 0.0, 11.9, 11.6, 11.5], "log10_prefactor": 11.4}, {"step": "Cu* → Cu(s)", "times": "2", "values": "as above"}]}, "by_thermodynamics": {"about": "Each reactant's most favourable overall reaction by itself or with the film, whatever its rate, among the calculated solids and this network's gases, by rev-vdW-DF2's free energy at 300 °C.", "[Cu(iPr-amd)]2": {"reaction": "[Cu(iPr-amd)]2(g) → 2 Cu(s) + 15/2 C(s) + 2 N2(g) + 17/2 CH4(g)", "electronic energy, and free energy at 200, 300 and 400 °C with each gas at 1 bar, in eV": {"rev-vdW-DF2": [-4.0, -11.11, -12.42, -13.7], "r²SCAN+rVV10": [-4.18, -11.29, -12.59, -13.87], "optB88-vdW": [-4.13, -11.24, -12.54, -13.82], "RPBE": [-5.37, -12.48, -13.78, -15.06]}, "agreement": "The functionals agree on the sign at 300 °C, where they differ by up to 1.36 eV, or 11% of its mean size."}, "SiH(CH3)3": {"reaction": "SiH(CH3)3(g) → SiC(s) + H2(g) + 2 CH4(g)", "electronic energy, and free energy at 200, 300 and 400 °C with each gas at 1 bar, in eV": {"rev-vdW-DF2": [-0.45, -1.55, -1.74, -1.93], "r²SCAN+rVV10": [-0.39, -1.49, -1.69, -1.88], "optB88-vdW": [-0.4, -1.51, -1.7, -1.89], "RPBE": [-0.05, -1.16, -1.35, -1.54]}, "agreement": "The functionals agree on the sign at 300 °C, where they differ by up to 0.39 eV, or 24% of its mean size."}}, "decomposition_in_the_gas": {"method": "Single points in Gaussian bases in our DFT code, on PBE0-D3(BJ) structures, for the single steps that a search with the learned potential OrbMol-v2 found likeliest. Saddles have transition-state theory's rates, and bonds that break without one a ceiling, from rejoining at every collision. The rates are for 10 Pa of the vapour in 100 Pa of N2, and are forward ones alone, so less is lost where the products rejoin. Surfaces, chains and routes of several steps aren't counted, and can be far faster. Against 5 measured rates of silanes' and aluminium alkyls' eliminations at high pressure, the rates were off by a mean factor of 18.1 in ωB97M-V, 19.8 in PBE0-D3(BJ) and 86.0 in r²SCAN-D4. As free-energy barriers, in ωB97M-V, 8 differences between them of over 0.2 eV (0.68 on average) were 29% off, and 100% had the right sign. So ωB97M-V missed our pass mark (tenfold, with differences under 50% off and 85% right in sign). No transition metal's rate was checked, nor the slowing at low pressure. These rates aren't in the simulation.", "[Cu(iPr-amd)]2": {"fastest_at_400_°C": "Cu(iPr-amd) → CuH + CH3CH(CH3)NC(CH3)NC(CH3)CH3", "doubts": ["These are the rates of the route through single Cu(iPr-amd) alone, and neither the vapour's rate nor a ceiling on it: at 300 °C it's mostly oligomers, which may decompose far faster by themselves."], "log10 of the calculated channels' forward rate per second at 200, 300 and 400 °C": {"ωB97M-V": [-9.6, -4.2, -0.9], "PBE0-D3(BJ)": [-11.1, -5.0, -1.5], "r²SCAN-D4": [-12.3, -6.6, -3.1], "ωB97M(2)": [-13.4, -6.9, -2.8]}, "notes_on_the_results": {"doubts": ["The splitting of Cu2(iPr-amd)2 isn't counted as decomposition. In ωB97M-V, under 0.1% of the formula units in 10 Pa are single Cu(iPr-amd) at 100 °C, and under 0.1% at 400 °C. The total lacks their reactions with each other, and the oligomers' own channels."]}}, "SiH(CH3)3": {"fastest_at_400_°C": "SiH(CH3)3 → Si(CH3)2 + CH4", "log10 of the calculated channels' forward rate per second at 200, 300 and 400 °C": {"ωB97M-V": [-21.5, -15.3, -10.8], "PBE0-D3(BJ)": [-20.0, -14.0, -9.5], "r²SCAN-D4": [-19.3, -13.0, -8.4], "ωB97M(2)": [-22.0, -15.7, -11.0], "CCSD(T)": [-21.1, -14.9, -10.3]}}}}, "simulated_growth": {"about": "Simulated every 25 °C. Growth is the metal's atoms a nm² in the last cycle, and counts from 0.15. It's unlimited, as in chemical vapour deposition, if it's over 30 or if a dose of the precursor by itself still deposits over a quarter as much after 200 to 1,900 s of it, on the shared steps, which lack any traps or routes that this cycle's add. That deposit may then still be changing, by tenfold or more. What one reactant deposits otherwise is named at about that share, and etching is a net loss of the metal. Such rates assume an endless supply of gas. Self-limited growth needn't be saturated, since the cycle may clear the residues that stop a reactant by itself. A window is where growth is self-limited, the metal's share of the deposit is within 9 at.% of the film's, the precursor doesn't go on depositing with its residues, and no foreign solid is named. One is named only if it's favoured at the end of every dose (in unlimited growth, of the precursor's), among the elements and the incomplete set of compounds, nearly all binary, that were calculated. The face also has to hold over one atom a nm² of each of its foreign elements, even if only in whole ligands, so a solid may be favoured within a window too. Of several, the one that gains most for each of its atoms is named, though another may be more stable. All four functionals put every checked deposition from a halide, a carbonyl or RuO4 too far uphill, by about half of its enthalpy's mean size, so a lack of growth, or etching, may be false even where they agree.", "doubt": "As the precursor lands, a ligand already lets go of much of its hold on the metal, so its binding includes that, and its first barriers aren't those of the whole molecule. Whether a search finds such a form is partly chance, and can make similar precursors' binding differ by over 2 eV. The precursor's carbon has no sink in the model's main runs, so any that stays shuts the face, and limits the growth by assumption. A lack of deposition by the precursor alone, or a window's upper end, is therefore no sign that it's stable. In the other limit, if its carbon can also become graphite with no barrier, which may be too easy, the precursor alone first goes on depositing at 50 °C in rev-vdW-DF2. Only bare C atoms and chains become graphite, so any other fragments can jam the face, and delay that by over 100 K.", "rev-vdW-DF2": {"outcomes": {"50 to 300 °C": "unlimited growth", "325 °C": "unlimited growth, with solid SiC favoured", "350 to 650 °C": "unlimited growth, with solid C favoured"}, "°C": [100, 150, 200, 250, 300, 350, 400], "Cu in a cycle": [34, 87, 250, 1200, 4300, 12000, 21000], "Cu from the precursor alone, with no sink for its carbon": [5.0, 32, 250, 1200, 4300, 12000, 21000], "Cu from the precursor alone, if its residues can form solids, and its carbon graphite, with no barrier": [5.0, 32, 250, 1200, 4300, 12000, 21000], "C left in broken ligands by its first dose": [4.0, 13, 1.1, 0.5, 0.12, 0.018, 0.015]}, "r²SCAN+rVV10": {"outcomes": {"50 to 100 °C": "unlimited growth", "125 to 150 °C": "unlimited growth, with solid C favoured", "175 to 250 °C": "unlimited growth", "275 °C": "unlimited growth, with solid Cu15Si4 favoured", "300 to 650 °C": "unlimited growth, with solid C favoured"}, "°C": [100, 150, 200, 250, 300, 350, 400], "Cu in a cycle": [3.0, 480, 5800, 30000, 110000, 210000, 200000], "Cu from the precursor alone, with no sink for its carbon": [5.7, 550, 5900, 31000, 110000, 210000, 200000], "Cu from the precursor alone, if its residues can form solids, and its carbon graphite, with no barrier": [5.7, 550, 5900, 31000, 110000, 210000, 200000], "C left in broken ligands by its first dose": [11, 10, 10, 10, 4.0, 2.3, 2.2]}, "optB88-vdW": {"outcomes": {"50 to 350 °C": "unlimited growth", "375 to 650 °C": "unlimited growth, with solid C favoured"}, "°C": [100, 150, 200, 250, 300, 350, 400], "Cu in a cycle": [15, 160, 440, 2200, 8400, 24000, 55000], "Cu from the precursor alone, with no sink for its carbon": [11, 61, 430, 2200, 8400, 24000, 55000], "Cu from the precursor alone, if its residues can form solids, and its carbon graphite, with no barrier": [11, 61, 430, 2200, 8400, 24000, 55000], "C left in broken ligands by its first dose": [2.7, 9.6, 1.2, 0.52, 0.43, 0.065, 0.022]}, "RPBE": {"outcomes": {"50 to 300 °C": "no growth of Cu", "325 to 625 °C": "no growth of Cu, with solid C favoured", "650 °C": "unlimited growth, with solid C favoured"}, "°C": [100, 150, 200, 250, 300, 350, 400], "Cu in a cycle": [0, 0, 0, 0, 0, 0, 0], "Cu from the precursor alone, with no sink for its carbon": [0, 0, 0, 0, 0, 0, 0], "Cu from the precursor alone, if its residues can form solids, and its carbon graphite, with no barrier": [0, 0, 0, 0, 0, 0, 0], "C left in broken ligands by its first dose": [0, 0, 0, 0, 0.013, 0.092, 0.44], "at_400_°C_where_the_cycles_give_no_growth": {"left_on_each_nm2": {"Si*": 0.57, "Cu(CH3CH(CH3)NC(CH3)NC(CH3)CH3)*": 0.52}, "most_limiting_step": "The face is still slowly filling with C and N, of which the doses remove less than they bring."}}, "rev-vdW-DF2, if every adsorbate crowds every other": {"50 °C": "no growth of Cu", "75 to 125 °C": "unlimited growth", "150 °C": "unlimited growth, with solid C favoured", "175 to 300 °C": "unlimited growth", "325 to 375 °C": "no growth of Cu, with solid Cu15Si4 favoured", "400 to 650 °C": "no growth of Cu, with solid Si favoured"}}, "one_simulated_cycle": {"about": "Cycle 100 of rev-vdW-DF2's simulation at 50 °C, on each nm². Only the largest amounts are given.", "doses": [{"dose": "[Cu(iPr-amd)]2", "gases_given_off_less_taken_up": {"SiH(CH3)3(g)": 0.54, "[Cu(iPr-amd)]2(g)": -0.2, "CH3CH(CH3)NC(CH3)NC(CH3)CH3(g)": 0.15}, "left_after_its_purge": {"Si(CH3)3*": 2.1, "CH3CH(CH3)NC(CH3)NC(CH2)CH2*": 0.81, "CH3CH(CH3)NC(CH3)NC(CH2)CH3*": 0.31, "iPr-amd*": 0.2, "Cu(CH3CH(CH3)NC(CH3)NC(CH3)CH3)*": 0.09}}, {"dose": "SiH(CH3)3", "gases_given_off_less_taken_up": {"SiH(CH3)3(g)": -0.54, "HiPr-amd(g)": 0.2, "CH3CH(CH3)NC(CH3)NC(CH3)CH3(g)": 0.06}, "left_after_its_purge": {"Si(CH3)3*": 2.6, "CH3CH(CH3)NC(CH3)NC(CH2)CH2*": 0.55, "CH3CH(CH3)NC(CH3)NC(CH2)CH3*": 0.52, "Cu(CH3CH(CH3)NC(CH3)NC(CH3)CH3)*": 0.089}}]}, "simulated_window_up_to_400_°C": {"rev-vdW-DF2": "none", "r²SCAN+rVV10": "none", "optB88-vdW": "none", "RPBE": "none", "agreement": "No functional has one.", "rev-vdW-DF2, if every adsorbate crowds every other": "none"}}